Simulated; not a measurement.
{"series": "Monolayers with NH₃ on the site of an anion", "what_changes": "the host", "about": "These values are gathered from the members' own records, and the series may have further members that aren't given here. A pair of members is compared in the methods that have both. The methods disagree on it if two put it in opposite orders, each by more than any stated margin, and it's otherwise too close to tell if one is within that margin. Signs are counted likewise. A percentage is null where the mean size is within the margin. Agreement between methods doesn't show that they're right.", "quantities": [{"quantity": "the neutral defect's formation energy, with every element from its own phase, in eV", "methods_and_checks": ["Plane-wave DFT, of single defects or pairs in free-standing monolayers, in cells of 72 to 252 sites at Γ, with no spin–orbit coupling. Each charge's lowest shape and spin was searched for, and charged cells are corrected to a lone defect. HSE06, r²SCAN+rVV10 and rev-vdW-DF2 are relaxed on their own lattices. The screened hybrid, whose exact exchange follows the sheet's screening, is a single point on HSE06's structure. X_Y is X on a site of Y, v a vacancy, ad an adatom and i an interstitial. The levels missed their lab check, by about 15% of the gap against 12 that were measured on substrates, and ordered those no better than chance. HSE06's type of doping was right in 24 of 26 cases. No formation energy was checked against a measurement."], "members": [{"member": "NH₃_S in MoS₂", "note": "At the charge 0 the same atoms were 1.6 eV lower as another defect, in HSE06, which isn't counted.", "HSE06": 1.82, "r²SCAN+rVV10": 1.71, "rev-vdW-DF2": 1.79}, {"member": "NH₃_S in WS₂", "note": "At the charge 0 the same atoms were 2.1 eV lower as another defect, in HSE06, which isn't counted.", "HSE06": 2.25, "r²SCAN+rVV10": 2.05, "rev-vdW-DF2": 2.08}, {"member": "NH₃_Se in WSe₂", "note": "At the charge 0 the same atoms were 2.1 eV lower as another defect, in HSE06, which isn't counted.", "HSE06": 2.04, "r²SCAN+rVV10": 1.72, "rev-vdW-DF2": 1.71}, {"member": "NH₃_Se in MoSe₂", "note": "At the charge 0 the same atoms were 1.6 eV lower as another defect, in HSE06, which isn't counted.", "HSE06": 1.8, "r²SCAN+rVV10": 1.63, "rev-vdW-DF2": 1.69}, {"member": "NH₃_Te in MoTe₂", "note": "At the charge 0 the same atoms were 1.4 eV lower as another defect, in HSE06, which isn't counted.", "HSE06": 1.32, "r²SCAN+rVV10": 0.96, "rev-vdW-DF2": 0.99}, {"member": "NH₃_Se in InSe", "note": "At the charge 0 the same atoms were 0.1 eV lower as another defect, in r²SCAN+rVV10, which isn't counted.", "HSE06": 0.87, "r²SCAN+rVV10": 0.68, "rev-vdW-DF2": 0.56}, {"member": "NH₃_S in HfS₂", "note": "At the charge 0 the same atoms were 0.8 eV lower as another defect, in HSE06, which isn't counted.", "HSE06": 0.97, "r²SCAN+rVV10": 0.84, "rev-vdW-DF2": 0.81}, {"member": "NH₃_S in ZrS₂", "note": "At the charge 0 the same atoms were 0.6 eV lower as another defect, in HSE06, which isn't counted.", "HSE06": 0.84, "r²SCAN+rVV10": 0.72, "rev-vdW-DF2": 0.71}, {"member": "NH₃_Se in PtSe₂", "HSE06": 0.41, "r²SCAN+rVV10": 0.32, "rev-vdW-DF2": 0.37}, {"member": "NH₃_S in SnS₂", "note": "At the charge 0 the same atoms were 0.2 eV lower as another defect, in r²SCAN+rVV10, which isn't counted.", "HSE06": 0.4, "r²SCAN+rVV10": 0.43, "rev-vdW-DF2": 0.14}], "agreement": {"margin": 0.1, "all methods": {"on_each_member's_sign": {"agree": 10, "disagree": 0}, "on_each_pair's_order": {"agree": 38, "disagree": 1, "too_close_to_tell": 6}}, "r²SCAN+rVV10 against HSE06": {"on_each_member's_sign": {"agree": 10, "disagree": 0}, "on_each_pair's_order": {"agree": 39, "disagree": 0, "too_close_to_tell": 6}, "mean_difference": -0.166, "mean_absolute_difference_as_percent_of_the_mean_size": 13.5, "mean_absolute_difference_in_changes_between_members_as_percent_of_their_mean_size": 16.1}, "rev-vdW-DF2 against HSE06": {"on_each_member's_sign": {"agree": 10, "disagree": 0}, "on_each_pair's_order": {"agree": 38, "disagree": 0, "too_close_to_tell": 7}, "mean_difference": -0.187, "mean_absolute_difference_as_percent_of_the_mean_size": 14.7, "mean_absolute_difference_in_changes_between_members_as_percent_of_their_mean_size": 17.0}}}, {"quantity": "the (+1/0) level, in eV above the middle of each method's own gap", "methods_and_checks": ["Plane-wave DFT, of single defects or pairs in free-standing monolayers, in cells of 72 to 252 sites at Γ, with no spin–orbit coupling. Each charge's lowest shape and spin was searched for, and charged cells are corrected to a lone defect. HSE06, r²SCAN+rVV10 and rev-vdW-DF2 are relaxed on their own lattices. The screened hybrid, whose exact exchange follows the sheet's screening, is a single point on HSE06's structure. X_Y is X on a site of Y, v a vacancy, ad an adatom and i an interstitial. The levels missed their lab check, by about 15% of the gap against 12 that were measured on substrates, and ordered those no better than chance. HSE06's type of doping was right in 24 of 26 cases. No formation energy was checked against a measurement."], "members": [{"member": "NH₃_S in MoS₂", "note": "HSE06's gap is 2.22 eV. At the charge 0 the same atoms were 1.6 eV lower as another defect, in HSE06, which isn't counted.", "HSE06": -0.71, "screened hybrid": -0.64, "r²SCAN+rVV10": -0.61, "rev-vdW-DF2": -0.72}, {"member": "NH₃_S in WS₂", "note": "HSE06's gap is 2.36 eV. In HSE06 at the charge +1 the group has parted, so this level includes breaking its bond. At the charge 0 the same atoms were 2.1 eV lower as another defect, in HSE06, which isn't counted.", "HSE06": -0.84, "screened hybrid": -0.79, "r²SCAN+rVV10": -0.77, "rev-vdW-DF2": -0.92}, {"member": "NH₃_Se in WSe₂", "note": "HSE06's gap is 2.08 eV. At the charge 0 the same atoms were 2.1 eV lower as another defect, in HSE06, which isn't counted.", "HSE06": -0.5, "screened hybrid": -0.45, "r²SCAN+rVV10": -0.48, "rev-vdW-DF2": -0.61}, {"member": "NH₃_Se in MoSe₂", "note": "HSE06's gap is 1.98 eV. In HSE06 at the charge +1 the group has parted, so this level includes breaking its bond. At the charge 0 the same atoms were 1.6 eV lower as another defect, in HSE06, which isn't counted.", "HSE06": -0.41, "screened hybrid": -0.32, "r²SCAN+rVV10": -0.28, "rev-vdW-DF2": -0.39}, {"member": "NH₃_Te in MoTe₂", "note": "HSE06's gap is 1.57 eV. At the charge 0 the same atoms were 1.4 eV lower as another defect, in HSE06, which isn't counted.", "HSE06": -0.13, "screened hybrid": -0.08, "r²SCAN+rVV10": -0.14, "rev-vdW-DF2": -0.16}, {"member": "NH₃_Se in InSe", "note": "HSE06's gap is 2.27 eV. At the charge 0 the same atoms were 0.1 eV lower as another defect, in r²SCAN+rVV10, which isn't counted.", "HSE06": -0.58, "screened hybrid": -0.6, "r²SCAN+rVV10": -0.7, "rev-vdW-DF2": -0.54}, {"member": "NH₃_S in HfS₂", "note": "HSE06's gap is 2.18 eV. A carrier spreads over the cell at one of the two charges, so this value depends on the cell's size. In r²SCAN+rVV10 it moves by -0.11 eV from Γ to the zone's boundary. In HSE06 at the charge 0 the group has parted, so this level includes breaking its bond. At the charge +1, r²SCAN+rVV10 has another shape or spin than HSE06, and rev-vdW-DF2 starts from that. At the charge 0 the same atoms were 0.8 eV lower as another defect, in HSE06, which isn't counted. In HSE06 the charge +1 is never the lowest (negative U).", "HSE06": -0.08, "screened hybrid": -0.24, "r²SCAN+rVV10": -0.12, "rev-vdW-DF2": -0.03}, {"member": "NH₃_S in ZrS₂", "note": "HSE06's gap is 2.05 eV. A carrier spreads over the cell at one of the two charges, so this value depends on the cell's size. In r²SCAN+rVV10 it moves by -0.10 eV from Γ to the zone's boundary. In HSE06 at the charge 0 the group has parted, so this level includes breaking its bond. At the charge +1, r²SCAN+rVV10 has another shape or spin than HSE06, and rev-vdW-DF2 starts from that. At the charge 0 the same atoms were 0.6 eV lower as another defect, in HSE06, which isn't counted. In HSE06 the charge +1 is never the lowest (negative U).", "HSE06": 0.34, "screened hybrid": 0.16, "r²SCAN+rVV10": 0.32, "rev-vdW-DF2": 0.34}, {"member": "NH₃_Se in PtSe₂", "note": "HSE06's gap is 1.98 eV.", "HSE06": -0.6, "screened hybrid": -0.55, "r²SCAN+rVV10": -0.52, "rev-vdW-DF2": -0.48}, {"member": "NH₃_S in SnS₂", "note": "HSE06's gap is 2.52 eV. In rev-vdW-DF2 a carrier spreads over the cell, unlike in HSE06. At the charge 0 the same atoms were 0.2 eV lower as another defect, in r²SCAN+rVV10, which isn't counted.", "HSE06": 0.3, "screened hybrid": 0.33, "r²SCAN+rVV10": 0.28, "rev-vdW-DF2": 0.16}], "agreement": {"margin": 0.1, "all methods": {"on_each_member's_sign": {"agree": 8, "disagree": 0, "too_close_to_tell": 2}, "on_each_pair's_order": {"agree": 34, "disagree": 2, "too_close_to_tell": 9}}, "screened hybrid against HSE06": {"on_each_member's_sign": {"agree": 8, "disagree": 0, "too_close_to_tell": 2}, "on_each_pair's_order": {"agree": 36, "disagree": 0, "too_close_to_tell": 9}, "mean_difference": 0.003, "mean_absolute_difference_as_percent_of_the_mean_size": 16.7, "mean_absolute_difference_in_changes_between_members_as_percent_of_their_mean_size": 20.5}, "r²SCAN+rVV10 against HSE06": {"on_each_member's_sign": {"agree": 9, "disagree": 0, "too_close_to_tell": 1}, "on_each_pair's_order": {"agree": 36, "disagree": 0, "too_close_to_tell": 9}, "mean_difference": 0.019, "mean_absolute_difference_as_percent_of_the_mean_size": 13.6, "mean_absolute_difference_in_changes_between_members_as_percent_of_their_mean_size": 18.5}, "rev-vdW-DF2 against HSE06": {"on_each_member's_sign": {"agree": 9, "disagree": 0, "too_close_to_tell": 1}, "on_each_pair's_order": {"agree": 38, "disagree": 0, "too_close_to_tell": 7}, "mean_difference": -0.014, "mean_absolute_difference_as_percent_of_the_mean_size": 13.4, "mean_absolute_difference_in_changes_between_members_as_percent_of_their_mean_size": 19.4}}}, {"quantity": "the (0/-1) level, in eV above the middle of each method's own gap", "methods_and_checks": ["Plane-wave DFT, of single defects or pairs in free-standing monolayers, in cells of 72 to 252 sites at Γ, with no spin–orbit coupling. Each charge's lowest shape and spin was searched for, and charged cells are corrected to a lone defect. HSE06, r²SCAN+rVV10 and rev-vdW-DF2 are relaxed on their own lattices. The screened hybrid, whose exact exchange follows the sheet's screening, is a single point on HSE06's structure. X_Y is X on a site of Y, v a vacancy, ad an adatom and i an interstitial. The levels missed their lab check, by about 15% of the gap against 12 that were measured on substrates, and ordered those no better than chance. HSE06's type of doping was right in 24 of 26 cases. No formation energy was checked against a measurement."], "members": [{"member": "NH₃_S in MoS₂", "note": "HSE06's gap is 2.22 eV. At the charge 0 the same atoms were 1.6 eV lower as another defect, in HSE06, which isn't counted.", "HSE06": 0.82, "screened hybrid": 0.82, "r²SCAN+rVV10": 0.75, "rev-vdW-DF2": 0.81}, {"member": "NH₃_S in WS₂", "note": "HSE06's gap is 2.36 eV. At the charge 0 the same atoms were 2.1 eV lower as another defect, in HSE06, which isn't counted. At the charge -1 the same atoms were 0.2 eV lower as another defect, in r²SCAN+rVV10's rough search, which isn't counted.", "HSE06": 0.87, "screened hybrid": 0.86, "r²SCAN+rVV10": 0.85, "rev-vdW-DF2": 0.86}, {"member": "NH₃_Se in WSe₂", "note": "HSE06's gap is 2.08 eV. In HSE06 at the charge 0 the group has parted, so this level includes breaking its bond. At the charge 0 the same atoms were 2.1 eV lower as another defect, in HSE06, which isn't counted. At the charge -1 the same atoms were 0.3 eV lower as another defect, in r²SCAN+rVV10's rough search, which isn't counted.", "HSE06": 0.8, "screened hybrid": 0.8, "r²SCAN+rVV10": 0.85, "rev-vdW-DF2": 0.86}, {"member": "NH₃_Se in MoSe₂", "note": "HSE06's gap is 1.98 eV. At the charge 0 the same atoms were 1.6 eV lower as another defect, in HSE06, which isn't counted.", "HSE06": 0.66, "screened hybrid": 0.65, "r²SCAN+rVV10": 0.64, "rev-vdW-DF2": 0.66}, {"member": "NH₃_Te in MoTe₂", "note": "HSE06's gap is 1.57 eV. At the charge 0 the same atoms were 1.4 eV lower as another defect, in HSE06, which isn't counted.", "HSE06": 0.4, "screened hybrid": 0.52, "r²SCAN+rVV10": 0.53, "rev-vdW-DF2": 0.63}, {"member": "NH₃_Se in InSe", "note": "HSE06's gap is 2.27 eV. At the charge 0 the same atoms were 0.1 eV lower as another defect, in r²SCAN+rVV10, which isn't counted.", "HSE06": 1.25, "screened hybrid": 1.25, "r²SCAN+rVV10": 1.11, "rev-vdW-DF2": 1.16}, {"member": "NH₃_S in HfS₂", "note": "No such level was found in or near the gap."}, {"member": "NH₃_S in ZrS₂", "note": "No such level was found in or near the gap."}, {"member": "NH₃_Se in PtSe₂", "note": "HSE06's gap is 1.98 eV.", "HSE06": 0.63, "screened hybrid": 0.69, "r²SCAN+rVV10": 0.65, "rev-vdW-DF2": 0.64}, {"member": "NH₃_S in SnS₂", "note": "HSE06's gap is 2.52 eV. At the charge 0 the same atoms were 0.2 eV lower as another defect, in r²SCAN+rVV10, which isn't counted.", "HSE06": 1.37, "screened hybrid": 1.34, "r²SCAN+rVV10": 1.2}], "agreement": {"margin": 0.1, "all methods": {"on_each_member's_sign": {"agree": 8, "disagree": 0}, "on_each_pair's_order": {"agree": 20, "disagree": 0, "too_close_to_tell": 8}}, "screened hybrid against HSE06": {"on_each_member's_sign": {"agree": 8, "disagree": 0}, "on_each_pair's_order": {"agree": 23, "disagree": 0, "too_close_to_tell": 5}, "mean_difference": 0.0162, "mean_absolute_difference_as_percent_of_the_mean_size": 3.4, "mean_absolute_difference_in_changes_between_members_as_percent_of_their_mean_size": 13.6}, "r²SCAN+rVV10 against HSE06": {"on_each_member's_sign": {"agree": 8, "disagree": 0}, "on_each_pair's_order": {"agree": 22, "disagree": 0, "too_close_to_tell": 6}, "mean_difference": -0.0275, "mean_absolute_difference_as_percent_of_the_mean_size": 9.1, "mean_absolute_difference_in_changes_between_members_as_percent_of_their_mean_size": 31.5}, "rev-vdW-DF2 against HSE06": {"on_each_member's_sign": {"agree": 7, "disagree": 0}, "on_each_pair's_order": {"agree": 15, "disagree": 0, "too_close_to_tell": 6}, "mean_difference": 0.0271, "mean_absolute_difference_as_percent_of_the_mean_size": 7.6, "mean_absolute_difference_in_changes_between_members_as_percent_of_their_mean_size": 35.1}}}]}